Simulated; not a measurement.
{"conductor": "TiSi (FeB type)", "space_group": "Pnma", "grain_boundary": "asymmetric 95° boundary (-1 -1 0)/(-1 0 1)", "series": ["Asymmetric high-angle grain boundaries in TiSi (FeB type)"], "method_of_the_energies": "Plane-wave PAW DFT in our DFT code, at 0 K, without vibrations or spin–orbit coupling. The periodic cell has 316 atoms, and two boundaries about 16 Å apart, which an inversion makes alike. r²SCAN relaxed its atoms (to 0.015 eV/Å, on a coarser mesh, and without the program's test for saddles) and its third vector. The energies are single points on a mesh of 14 k-points in the whole zone, in a single layer along the normal, with a Gaussian smearing of 0.15 eV extrapolated to none, and with the search for lower electronic states on. Those in PBEsol and RPBE are on r²SCAN's structures, scaled evenly to each method's own bulk volume. The plane waves fade out smoothly around 450 eV in r²SCAN, 450 eV in PBEsol and 450 eV in RPBE. The boundary's energy is the excess over the perfect crystal, strained as each grain is, on the same k-points in the plane, so that much of their error cancels.", "method_of_the_resistance": "Landauer transmission at zero bias between two semi-infinite perfect crystals, from plane-wave PAW DFT in our DFT code, in r²SCAN, PBEsol and LAK (the meta-GGA of Lebeda, Aschebrock and Kümmel), all on one structure. The junction's potential comes from a slab of 465 atoms, with about 15 Å or more of each crystal, k-points that span 38 Å or more, a Gaussian smearing of 0.1 eV and no search for lower electronic states. Each crystal's potential comes from a bulk run of its own. The plane waves fade out smoothly around 360 eV in r²SCAN, 330 eV in PBEsol and 570 eV in LAK. The conductance per area, G, is averaged over the electrons' energies at 300 K, with the atoms at rest, and is summed over 38 inequivalent k-points in r²SCAN, on a fixed mesh of 12×6. With G₁ and G₂ the perfect crystals' ballistic conductances, the specific resistance is 1/G − (1/G₁ + 1/G₂)/2, a formula that takes the arriving electrons' directions to be randomised. 1 fΩ m² is 10⁻¹⁵ Ω m². The junction is one boundary of the periodic cell, cut midway to the next on each side, and not relaxed again. The program's second, refined self-consistent run was left out.", "structure_found_by": "Learned potentials only proposed the structures. 4 independent searches, and one more from their best, made 8,751 trials on the learned PET-MAD-XS, many with annealing, that varied the grains' slide and the boundary's number of atoms, and exchanged unlike atoms, at the crystal's own composition. The learned PET-MAD ranked the best, and another learned potential annealed the lowest again. r²SCAN relaxed 16 candidates, and this is the lowest that ended soundly, as the relaxation's mesh ranked them. No larger repeat was tried, and the search kept the boundary to a layer about 10 Å thick.", "tests": "These tests began from our usual meshes, which have a single layer of k-points along the normal. We tested one randomly drawn high-angle boundary in each of nine conductors, in r²SCAN. Grains about 1.7 times as thick changed the energy by at most 3%. Outside MoSi2, they changed the resistance by 4% in Cu and by under 2% in the rest. In six, 18 Å of each crystal in place of 11, and a finer sum over k-points, each changed the resistance by under 1%. MoSi2's changed by 7% with a longer slab and by 2% with a finer sum. Searches twice as long, from other seeds, changed the energy by at most 1.9% for eight boundaries in elemental metals and eight in compounds, but two of their resistances by 5 and 9%. For one boundary each in CoAl, RhAl, IrAl, NiSi and NiSi2, 22 Å of each crystal in place of 15 changed the resistance by at most 0.4%, though a crystal's potential had strayed by up to 0.5 eV. On 15 ordered grain boundaries in 11 conductors, 25 Å of each crystal in the slab changed the resistance by at most 0.5%. As a second code, SIESTA with TBtrans repeated 21 of our smaller general boundaries and faults in PBEsol, on the same structures and by the same formula. Of those, 9 had guests, and all were drawn at random. Our DFT code's whole resistance differed from SIESTA's by a median 0.9%, and by at most 19%.", "lab_check": "We found no usable measurement of the resistance of a boundary or fault in such a compound. On elemental metals' clean boundaries this method missed its lab check, as in earlier studies, since real polycrystals resisted up to several times as much. These energies haven't been compared with measurements.", "geometry": {"chosen": "At random, from the boundaries with unlike planes on the two sides that fit a small periodic cell, are turned by over 15° and lie over 10° from a symmetric one. It stands for a general boundary, but isn't a draw from a real film's.", "lower grain": {"plane": "(-1 -1 0)", "along_x": "[1 -1 -1]"}, "upper grain": {"plane": "(-1 0 1)", "along_x": "[-1 -1 -1]"}, "disorientation_deg": 95, "that_smallest_equivalent_rotation's_axis_from_the_boundary's_normal_deg": 54, "largest_strain_of_either_grain_in_the_plane_percent": 0.82, "r²SCAN_lattice_constants_A": [6.506, 3.631, 4.99]}, "doubts": ["Some of these results are doubtful; see the notes after them."], "energy_J_m2": {"r²SCAN": 1.62, "PBEsol": 1.56, "RPBE": 1.42}, "resistance": {"r²SCAN": {"specific_resistance_fOhm_m2": 5.84, "conductance_per_fOhm_m2": 0.1002, "perfect_crystal's_ballistic_conductance_per_fOhm_m2": {"lower grain": 0.246, "upper grain": 0.238}, "percent_of_channels_reflected": {"lower grain": 59.2, "upper grain": 57.8}, "percent_that_must_reflect_for_want_of_a_channel_at_the_same_wavevector_of_this_cell": {"lower grain": 19.0, "upper grain": 16.0}, "change_in_the_resistance_on_every_other_k_point_percent": 0.7}, "PBEsol": {"specific_resistance_fOhm_m2": 5.54, "conductance_per_fOhm_m2": 0.1054, "perfect_crystal's_ballistic_conductance_per_fOhm_m2": 0.253, "percent_of_channels_reflected": 58.4, "percent_that_must_reflect_for_want_of_a_channel_at_the_same_wavevector_of_this_cell": 15.0, "change_in_the_resistance_on_every_other_k_point_percent": 1.6}, "LAK": {"specific_resistance_fOhm_m2": 5.94, "conductance_per_fOhm_m2": 0.09838, "perfect_crystal's_ballistic_conductance_per_fOhm_m2": {"lower grain": 0.242, "upper grain": 0.231}, "percent_of_channels_reflected": {"lower grain": 59.3, "upper grain": 57.5}, "percent_that_must_reflect_for_want_of_a_channel_at_the_same_wavevector_of_this_cell": {"lower grain": 19.0, "upper grain": 15.0}, "change_in_the_resistance_on_every_other_k_point_percent": 1.2}}, "its_range_across_methods_as_percent_of_their_mean": 6.9, "resistivity_that_one_such_boundary_across_a_line_every_10_nm_would_add_uOhm_cm": {"r²SCAN": 58.4, "PBEsol": 55.4, "LAK": 59.4}, "resistance_over_that_of_a_wall_that_scatters_every_electron_at_random": {"r²SCAN": 1.4, "PBEsol": 1.4, "LAK": 1.4}, "copper_by_the_same_methods": {"of": "the mean of six asymmetric high-angle grain boundaries", "specific_resistance_fOhm_m2": {"r²SCAN": 0.185, "PBEsol": 0.184, "LAK": 0.19}, "this_one's_over_that": {"r²SCAN": 32, "PBEsol": 30, "LAK": 31}}, "another_form_of_this_boundary": {"about": "In r²SCAN, the highest form on which one of the searches ended, as the relaxation's mesh ranked them.", "energy_J_m2": 1.72, "specific_resistance_fOhm_m2": 6.86}, "the_boundary": {"about": "In r²SCAN, against the perfect crystal with as many atoms. An atom is disturbed if its dozen or so nearest neighbours lie, as a root mean square, over 0.24 Å from their places on either side, where one of the wrong element counts as missing.", "repeat's_area_A2": 148.8, "excess_volume_A3_per_A2": 0.2, "disturbed_atoms_per_nm2": 45.7, "thickness_of_their_layer_A": 8.3, "change_in_pairs_within_2.97_A_per_nm2": {"Si–Si": 2.7, "Si–Ti": -8.7, "Ti–Ti": 9.4}, "shortest_distances_A": {"Si–Si": {"here": 2.3, "in_the_bulk": 2.39}, "Si–Ti": {"here": 2.43, "in_the_bulk": 2.56}, "Ti–Ti": {"here": 2.76, "in_the_bulk": 3.19}}, "roomiest_hole's_distance_to_its_atoms_A": {"here": 2.22, "in_the_bulk": 2.04}}, "structure": {"repeat_in_the_plane_A": [[8.9674, 0.0, 0.0], [-1.8761, 16.5924, 0.0]], "lower_crystal": {"fills_the_heights_below_A": 0.0, "vectors_A": [[-2.7109, 4.1481, 0.0], [-6.2565, -4.1481, 0.0], [1.476, 0.979, 3.1715]], "atoms_A": [["Ti", 2.307, 0.759, 1.815], ["Ti", -0.831, 0.22, 1.356], ["Ti", 0.904, 2.808, -0.232], ["Ti", 0.572, -1.829, 3.403], ["Si", 0.355, 2.341, 2.241], ["Si", 1.121, -1.362, 0.931], ["Si", 2.946, 1.089, -0.655], ["Si", -1.471, -0.11, 3.826]]}, "atoms_between_A": [["Ti", 6.193, 13.809, 0.188], ["Ti", -0.064, 9.631, 0.196], ["Ti", 5.345, 1.343, 0.261], ["Ti", 2.637, 5.468, 0.283], ["Si", 6.864, 11.378, 0.59], ["Si", 4.148, 15.51, 0.639], ["Si", 0.6, 7.192, 0.676], ["Si", 3.295, 3.043, 0.722], ["Si", 1.961, 11.103, 0.855], ["Si", -0.748, 15.24, 0.903], ["Si", 4.665, 6.926, 0.959], ["Si", 7.375, 2.77, 0.989], ["Ti", 0.015, 12.682, 1.298], ["Ti", 2.714, 8.512, 1.328], ["Ti", 8.14, 0.217, 1.382], ["Ti", 5.416, 4.352, 1.43], ["Ti", 3.14, 13.225, 1.748], ["Ti", 5.866, 9.056, 1.791], ["Ti", 2.301, 0.763, 1.844], ["Ti", -0.407, 4.886, 1.886], ["Si", 3.908, 10.647, 2.159], ["Si", 1.189, 14.809, 2.222], ["Si", 6.615, 6.473, 2.269], ["Si", 0.345, 2.336, 2.318], ["Si", -1.0, 10.385, 2.444], ["Si", 5.25, 14.523, 2.511], ["Si", 1.698, 6.183, 2.555], ["Si", 4.418, 2.065, 2.583], ["Ti", 5.922, 12.094, 2.871], ["Ti", -0.333, 7.946, 2.925], ["Ti", 3.216, 16.229, 2.962], ["Ti", 2.367, 3.762, 3.041], ["Ti", 1.411, 10.606, 3.286], ["Ti", -1.303, 14.801, 3.388], ["Ti", 4.123, 6.436, 3.404], ["Ti", 6.825, 2.326, 3.481], ["Si", -0.669, 12.383, 3.746], ["Si", 2.097, 8.165, 3.764], ["Si", 5.621, 16.485, 3.854], ["Si", 4.765, 4.035, 3.928], ["Si", 3.437, 12.08, 3.992], ["Si", 6.126, 7.886, 4.097], ["Si", 0.72, 16.215, 4.14], ["Si", -0.104, 3.739, 4.234], ["Ti", 4.195, 9.497, 4.422], ["Ti", 1.488, 13.655, 4.49], ["Ti", 6.902, 5.339, 4.59], ["Ti", 0.649, 1.198, 4.615], ["Ti", 7.281, 10.051, 4.876], ["Ti", 4.612, 14.174, 5.024], ["Ti", 1.094, 5.865, 5.078], ["Ti", 3.782, 1.76, 5.079], ["Si", 5.34, 11.661, 5.342], ["Si", 8.09, 7.447, 5.376], ["Si", 2.671, 15.778, 5.439], ["Si", 0.456, 11.344, 5.48], ["Si", 1.822, 3.326, 5.609], ["Si", 3.212, 7.161, 5.656], ["Si", 6.733, 15.471, 5.699], ["Si", 5.936, 3.088, 5.771], ["Ti", 1.134, 8.914, 5.933], ["Ti", 7.368, 13.035, 6.136], ["Ti", 6.606, 0.636, 6.157], ["Ti", 3.882, 4.771, 6.316], ["Ti", 2.834, 11.474, 6.339], ["Ti", 5.599, 7.483, 6.628], ["Ti", 0.17, 15.67, 6.669], ["Ti", 8.33, 3.249, 6.83], ["Si", 3.618, 9.129, 6.848], ["Si", 0.925, 13.142, 6.947], ["Si", 0.116, 0.782, 7.101], ["Si", 6.376, 5.017, 7.104], ["Si", 7.669, 8.907, 7.11], ["Si", 4.139, 0.561, 7.318], ["Si", 4.707, 12.878, 7.456], ["Si", 1.347, 4.783, 7.515], ["Ti", 5.634, 10.456, 7.528], ["Ti", 2.862, 14.53, 7.67], ["Ti", -0.561, 6.516, 7.747], ["Ti", -0.343, 11.04, 7.802], ["Ti", 2.156, 2.177, 8.013], ["Ti", 5.966, 15.057, 8.097], ["Ti", 2.544, 7.064, 8.145], ["Ti", 5.215, 2.745, 8.174], ["Si", 1.823, 9.714, 8.217], ["Si", 7.292, 1.162, 8.666], ["Si", 6.715, 12.486, 8.729], ["Si", 3.277, 4.602, 8.965], ["Si", 4.691, 8.351, 9.039], ["Ti", 2.587, 11.878, 9.054], ["Si", -0.908, 15.881, 9.107], ["Ti", 0.053, 13.498, 9.191], ["Ti", 5.549, 5.91, 9.274], ["Si", 7.987, 4.666, 9.336], ["Si", 0.597, 8.085, 9.48], ["Ti", 7.148, 9.15, 9.485], ["Ti", 1.511, 16.429, 9.554], ["Si", 3.971, 15.574, 9.597], ["Si", 0.414, 10.657, 10.171], ["Si", 2.181, 14.081, 10.294], ["Si", 4.942, 10.471, 10.312], ["Si", 7.724, 6.896, 10.34], ["Si", 5.46, 1.206, 10.363], ["Ti", 4.594, 13.155, 10.469], ["Si", 6.091, 3.717, 10.475], ["Si", 6.923, 14.067, 10.529], ["Si", 3.582, 6.874, 10.602], ["Ti", 2.664, 9.217, 10.65], ["Si", 2.074, 3.458, 10.66], ["Ti", 1.204, 5.872, 10.66], ["Si", 1.298, 0.916, 10.693], ["Ti", 8.551, 2.767, 10.795], ["Ti", 5.991, 16.435, 10.845], ["Ti", 7.236, 11.506, 11.361], ["Ti", 5.693, 8.098, 11.601], ["Ti", 0.013, 15.052, 11.649], ["Ti", 4.226, 4.768, 11.808], ["Ti", 3.377, 1.618, 11.881], ["Ti", 1.54, 12.128, 11.917], ["Ti", 0.004, 8.681, 11.981], ["Ti", 3.087, 15.698, 12.086], ["Ti", 7.46, 5.272, 12.182], ["Ti", 6.221, 2.233, 12.474], ["Ti", 4.506, 10.762, 12.89], ["Si", 3.628, 13.227, 12.922], ["Ti", 6.037, 14.165, 12.974], ["Si", 2.097, 9.813, 13.026], ["Ti", 3.044, 7.374, 13.077], ["Si", 0.642, 6.464, 13.137], ["Ti", 0.389, 0.894, 13.176], ["Ti", 1.694, 4.112, 13.2], ["Si", -0.483, 12.998, 13.236], ["Si", 5.126, 16.558, 13.247], ["Si", 6.995, 9.642, 13.271], ["Si", 8.323, 3.213, 13.335], ["Si", 5.546, 6.311, 13.489], ["Si", 1.027, 16.37, 13.554], ["Si", 4.234, 3.087, 13.722], ["Si", 6.538, 11.847, 14.055], ["Si", -0.94, 15.191, 14.197], ["Si", 5.07, 8.549, 14.204], ["Si", 2.322, 1.948, 14.409], ["Si", 3.64, 5.259, 14.426], ["Si", 2.506, 11.672, 14.445], ["Ti", 0.066, 10.756, 14.485], ["Ti", 1.546, 14.059, 14.493], ["Si", 3.948, 14.991, 14.554], ["Si", 1.013, 8.343, 14.589], ["Ti", 7.568, 7.445, 14.642], ["Si", -0.381, 5.076, 14.767], ["Ti", 4.87, 0.83, 14.77], ["Si", 7.254, 1.747, 14.84], ["Ti", 6.22, 4.154, 14.844], ["Ti", 4.604, 12.703, 15.497], ["Ti", 3.121, 9.402, 15.605], ["Ti", 6.055, 16.035, 15.666], ["Ti", 1.695, 6.122, 15.786], ["Ti", 0.354, 2.839, 15.85]], "upper_crystal": {"fills_the_heights_above_A": 15.859, "vectors_A": [[-1.4183, -3.3185, 0.0], [7.5491, -3.3185, 0.0], [-2.7828, 1.2329, 3.9619]], "atoms_A": [["Ti", 10.479, 14.083, 14.654], ["Ti", 10.736, 12.008, 17.065], ["Ti", 7.67, 13.348, 16.052], ["Ti", 13.545, 12.743, 15.667], ["Si", 9.764, 14.405, 17.09], ["Si", 11.45, 11.686, 14.628], ["Si", 8.484, 12.99, 13.479], ["Si", 12.731, 13.101, 18.239]]}}, "notes_on_the_results": {"doubts": ["Atoms in the middle between the two boundaries lie up to 0.2 Å from the crystal's sites, so the junction is strained where it meets the perfect crystals, and a longer cell may give other values.", "In r²SCAN, PBEsol and LAK: a crystal's potential in the slab strays from its bulk's by over 0.15 eV somewhere, so the slab may be too short."]}, "run_times": ["r²SCAN relaxation of the bulk, in our DFT code (8 atoms): 14 s on one H100.", "r²SCAN relaxation of the two strained crystals, in our DFT code (8 atoms): 33 s on one H100.", "search for the boundary's low forms, on the learned potentials PET-MAD-XS and PET-MAD, 5 runs: 7,595 to 7,656 s each on 32 vCPUs (AMD EPYC, Intel Xeon).", "anneals by molecular dynamics, and relaxations with a learned potential, and not DFT, 3 runs (316 to 324 atoms): 383 to 482 s each on one shared H100.", "r²SCAN relaxation of a form of the boundary, in our DFT code, 16 runs (300 to 332 atoms): 13 to 23 s each on one H100.", "r²SCAN single points of the grains' perfect crystals, in our DFT code, 2 runs (8 atoms): 8 to 15 s each on one H100.", "r²SCAN single point of the bicrystal, in our DFT code, 2 runs (300 to 316 atoms): 122 to 320 s each on one H100.", "PBEsol relaxation of the bulk, in our DFT code (8 atoms): 16 s on one H100.", "PBEsol single point of the bicrystal, in our DFT code (316 atoms): 58 s on one H100.", "PBEsol single points of the grains' perfect crystals, in our DFT code (8 atoms): 15 s on one H100.", "RPBE relaxation of the bulk, in our DFT code (8 atoms): 15 s on one H100.", "RPBE single point of the bicrystal, in our DFT code (316 atoms): 67 s on one H100.", "RPBE single points of the grains' perfect crystals, in our DFT code (8 atoms): 12 s on one H100.", "r²SCAN transmission in our DFT code, 2 runs (457 to 465 atoms): 288 to 319 s each on one H100.", "PBEsol transmission in our DFT code (465 atoms): 247 s on one H100.", "LAK transmission in our DFT code (465 atoms): 1,022 s on one H100."]}